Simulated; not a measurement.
{"formula": "PtTe2", "space_group": "P-3m1", "property": "dilute substitutional solute", "of": {"solute": "Al"}, "method": {"name": "r²SCAN+rVV10 supercell, relaxed in a fixed cell and corrected for its strain", "program": "dft", "known_error": "In pure non-magnetic metals, plain r²SCAN missed 22 measured heats of solution by 0.13 eV on average and up to 0.5, 32 changes of volume by 0.6 Å³ and up to 3.8, with transition metals' the worst, and 18 bindings with a vacancy by 0.07 eV and up to 0.2, and all three heats at saturation were 0.3 to 0.7 eV too high; no compound was checked."}, "notes": ["One atom of Al took the place of one of Pt or Te in a supercell of 54 atoms that repeats every 12.1 Å, and the atoms were relaxed in the fixed cell. Each of two unlike sites was calculated.", "The values leave out spin–orbit coupling."], "values": {"replaces": "Pt", "heat_of_solution_from_its_element_eV": -1.33, "chemical_potential_of_the_replaced_atom_for_that_heat_from_its_element_eV": -1.28, "heat_of_solution_at_saturation_eV": 0.0, "change_of_volume_Å3_per_solute_atom": 3.7}, "structure": {"cell": {"a": 4.041, "c": 5.301}, "sites": [["Pt", "1a", 0, 0, 0], ["Te", "2d", "1/3", "2/3", 0.2569]], "relaxed_in": "r²SCAN+rVV10", "starting_structure": "a measured one from the Crystallography Open Database"}, "ground_state": {"method": "r²SCAN+rVV10", "program": "dft", "energy_above_hull_meV_per_atom": 0, "magnetic_order": "none"}, "notes_on_the_results": {"notes": ["Its heat of solution on Pt is −1.33 eV, counted from fcc Al (space group Fm-3m), so dissolving it gives off heat. That is for the growth of the host that favours the solute most, with a chemical potential, counted from the element at 0 K, of −1.28 eV for Pt, in equilibrium with elemental Te. The heat would be −0.53 eV on Te, in the growth that favours each. So those differences needn't be site preferences. The Al prefers the site of Pt to that of Te by 1.29 eV where the host is grown poorest in Pt, and the site of Te to that of Pt by 0.17 eV where it is poorest in Te. At saturation the heat on Pt is 0.00 eV, with chemical potentials, counted from the elements at 0 K, of −1.27 eV for Al and −1.22 eV for Pt, in equilibrium with solid Al₂Te₃ from the Materials Project and solid Al₂Te₅ from the Materials Project. With little or no cost even then, it may dissolve far beyond the dilute limit, or form a compound that isn't listed.", "With the Al on Pt, relaxing moves the nearest atoms: 6 Te by 0.06 Å outwards. The Al stays on the site, and as nearest neighbours has 6 Te at 2.76 Å. By the cell's stress and the host's bulk modulus, each atom of Al would swell the crystal by 3.7 Å³, or 15% of a mean atom's volume. This state has no moments, and no run started with one on the solute.", "On Te the Al would change the volume by −4.3 Å³, and has 3 Pt at 2.52 Å.", "No site between the atoms was calculated. Each cell was relaxed again after the Al had been pushed 0.3 Å off its place, so that no symmetry could hold it. That gained no more than 0.02 eV. A lower form may still have been missed. Zero-point motion and the entropy of vibrations are left out."]}, "run_times": {"this_property": ["Choice of a supercell: 4 s on 16 vCPUs (AMD EPYC).", "r²SCAN+rVV10 single point, 3 runs (3 atoms, 2,250 k-points): 11 to 14 s each on 4 vCPUs (AMD EPYC), summing to 38 s.", "r²SCAN+rVV10 single point, 4 runs (54 atoms): from 44 s (16 k-points, spin-polarised) to 2.0 min (5×5×5 k-mesh) on 16 vCPUs (AMD EPYC), summing to 4.8 min.", "r²SCAN+rVV10 relaxation in a fixed cell, 6 runs (54 atoms, 16 k-points): from 31 s (4 steps) to 2.3 min (6 steps) on 16 vCPUs (AMD EPYC), summing to 7.0 min.", "Together these used 3.2 vCPU-hours.", "Its runs, timed or not, include those on the perfect crystal, but not any shared ones behind its elements' energies and its competing phases."]}}